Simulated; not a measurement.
{"material": "amorphous SiO₂/largely crystalline HfO₂ with an oxide layer of 50% Ag and 50% Sr, at 10.9×10¹⁴ cations/cm²", "family": "thinner and thicker dipole layers between amorphous silica and largely crystalline hafnia", "design": {"dopant": "Ag", "codopant": "Sr", "share": 50, "cations": 12}, "added_cations_1e14_per_cm2": {"Ag": 5.44, "Sr": 5.44}, "method": "Learned potentials made this structure. NEP89 quenched the two films, and PET-MAD relaxed them, and then, with every mass set to 25 u, melted the middle of the stack at 5000 K, held it at 3200 K for 4.5 ps, cooled it to 1400 K in 9 ps and then to 100 K, and relaxed it. r²SCAN at 500 eV (PAW, Γ point, dipole correction) then relaxed it for up to 12 steps, towards 0.12 eV/Å. Atoms tagged 0 stayed where the potentials put them, and those tagged 2 moved as one body. The undoped stacks' and crystalline oxides' values were calculated beforehand in the DFT code, with the same PAW files. A threshold shift is the vacuum step of a blank, which is the same stack with a layer of HfO₂, less this stack's. The blank's layer has as many cations as this one. What HSE06 adds to the blank is taken from a blank with eight. No cell was tested for whether bonds still join the silica to the hafnia.", "check_against_measurements": "At this dose the method failed its check. With La, Al and Y, mean shifts from the blank were 0.37 V off, where predicting no shift gives 0.29, though the three came out in the measured order. From the stack with no layer, which wasn't the check's zero, they were 0.20 V off. The measured values were interpolated or scaled from other doses, and the other elements and quantities are unchecked at this one. No measured shift was compared for Ag. Measured with Sr alone, in other stacks: the most negative of five caps of unknown dose (Kirsch et al., Applied Physics Letters, 2008), whose shifts were 0.25 to 0.6 V in size (Sivasubramani et al., VLSI Symposium 2007).", "limits": "There is no silicon channel, gate metal or fixed charge, and the layer was put at the interface by hand. The potentials have no explicit long-range electrostatics. PET-MAD's energies favour large dipoles more than r²SCAN's do, so it probably exaggerates differences between layers. The slab's free faces can set its gap. The melt's height is fixed by an assumed volume for each oxide, which the added thickness mostly repeats.", "note": "This is one small glass. Its step scatters from glass to glass by 0.6 to 1.2 V, depending on the layer, so only the mean of many is a prediction. A state's shares are as the DFT code divides it among the atoms, and another division would give other shares.", "zero_of_the_shifts": "The blank only adds HfO₂ to HfO₂, which should shift nothing, yet its vacuum step lies 0.41 ± 0.05 V from that of the stack with no layer, for an unknown cause. So the zero of these shifts is unsure by about that much, and those from the blank were mostly more negative than the measured ones.", "threshold_shift_of_all_cells_V": {"mean": -1.502, "standard_error": 0.084, "cells": 121, "mean_from_the_stack_with_no_layer": -1.075}, "r2SCAN": {"vacuum_step_hafnia_less_silica_eV": -0.877, "slab_gap_eV": 2.509, "highest_filled_state_shares": {"O": 0.41, "Si": 0.0, "Hf": 0.04, "Ag": 0.55, "Sr": 0.0}, "lowest_empty_state_shares": {"O": 0.38, "Si": 0.03, "Hf": 0.03, "Ag": 0.51, "Sr": 0.05}, "threshold_shift_V": -0.917, "largest_force_left_eV_per_angstrom": 1.015, "dopants": {"Ag": {"effective_coordination_number": 2.28, "oxygen_bond_angstrom": 2.142, "share_of_its_oxygens_on_Si": 0.55, "share_of_its_oxygens_on_Hf": 0.55}, "Sr": {"effective_coordination_number": 5.08, "oxygen_bond_angstrom": 2.538, "share_of_its_oxygens_on_Si": 0.35, "share_of_its_oxygens_on_Hf": 0.77}}, "Si_O_Si_bridges": 42, "oxygens_on_one_Si": 12, "O_O_bonds": 0}, "structure_from_the_learned_potentials": {"cell_angstrom": [10.5, 10.5, 30.0], "elements": "O O O O O O O O O O Si O O Si O Si O Si Si Si O O Si O Si Si O O O O O O O O O Si Si Si Si O O O O Si Si Si Si O O O O O O Si O Si Si Si O Si Si O O O Si O O O O O O O O O Hf O O Hf O O O O Hf Hf O Hf Hf O O O O O O O Hf Hf Hf O O O Hf O O O O Hf O O O O O Hf Hf O O O O Hf O O O Hf Hf O O Hf Hf O O O Hf O Hf O O Hf Hf O Hf O Hf O O O Ag Ag Sr O O O Ag Sr O O Sr Sr O Ag Sr O Ag O Ag Sr O", "tags": "111111010110011001101100110001111110100000001100101011010100010101000000212212122222111121121111122112211112221212222211212122112222211111212211111111111111111111111", "positions_angstrom": [[1.584, 5.913, 12.306], [1.873, 8.765, 11.876], [8.251, 9.644, 9.743], [10.223, 10.119, 11.099], [9.845, 5.614, 11.067], [3.167, 7.113, 16.649], [4.453, 9.65, 6.801], [1.766, 0.935, 10.81], [8.537, 1.467, 6.352], [8.017, 7.136, 10.399], [1.524, 7.491, 12.946], [7.376, 3.233, 5.039], [0.946, 4.693, 7.041], [0.687, 1.049, 14.8], [5.748, 0.434, 10.765], [6.876, 3.673, 8.963], [5.668, 2.308, 6.564], [5.491, 10.155, 14.952], [1.778, 2.572, 10.578], [7.638, 4.477, 6.08], [7.584, 4.615, 10.058], [7.008, 2.117, 9.388], [7.037, 1.801, 5.824], [3.736, 7.984, 8.86], [0.284, 4.912, 12.136], [9.774, 10.052, 9.523], [4.227, 7.091, 6.453], [0.634, 2.072, 6.632], [2.06, 8.692, 6.934], [7.597, 1.063, 12.677], [2.768, 7.511, 14.013], [4.798, 6.537, 10.879], [3.628, 3.425, 16.976], [1.832, 0.812, 15.901], [4.85, 6.147, 14.944], [10.15, 5.696, 7.065], [7.373, 8.574, 10.519], [1.544, 3.213, 7.37], [5.978, 0.838, 9.211], [6.539, 0.26, 5.447], [0.088, 8.867, 8.767], [5.784, 6.479, 8.43], [7.687, 3.846, 7.578], [4.573, 2.698, 7.69], [6.399, 0.114, 12.21], [5.019, 7.344, 9.56], [0.469, 8.68, 7.185], [9.09, 5.178, 5.94], [5.941, 8.61, 9.844], [5.279, 3.87, 8.605], [5.065, 1.019, 15.735], [10.352, 9.984, 6.409], [3.079, 2.99, 11.394], [1.213, 10.26, 11.804], [9.738, 0.863, 8.539], [3.864, 7.418, 15.199], [5.798, 6.813, 6.822], [8.736, 5.771, 9.961], [4.536, 1.378, 8.646], [9.944, 0.983, 6.939], [3.575, 8.362, 7.271], [7.133, 9.087, 12.048], [6.461, 5.6, 5.993], [0.549, 3.394, 11.416], [6.073, 9.755, 6.664], [0.766, 2.636, 14.441], [9.519, 5.755, 8.558], [6.605, 8.215, 6.512], [3.15, 3.108, 7.029], [6.627, 10.364, 8.08], [1.504, 2.949, 8.958], [10.481, 7.232, 6.668], [4.627, 1.416, 23.143], [1.652, 4.874, 15.787], [1.125, 8.137, 24.533], [1.122, 9.391, 22.95], [7.413, 1.54, 18.317], [6.374, 5.553, 23.433], [5.987, 3.786, 18.591], [1.127, 6.666, 23.145], [6.373, 4.178, 24.903], [8.121, 9.393, 22.95], [9.875, 5.554, 23.433], [4.627, 2.886, 24.535], [7.506, 7.807, 17.956], [1.014, 6.293, 20.47], [4.588, 1.136, 20.618], [9.916, 5.361, 21.34], [8.124, 6.668, 23.143], [6.911, 3.196, 16.257], [4.934, 8.267, 20.104], [1.128, 4.14, 22.953], [1.277, 5.351, 18.731], [6.369, 0.242, 21.238], [9.162, 6.846, 17.916], [0.037, 9.547, 20.166], [8.018, 1.15, 20.326], [2.877, 1.738, 24.96], [2.874, 4.179, 24.911], [0.745, 0.039, 18.715], [8.203, 3.459, 17.837], [9.87, 1.739, 24.96], [2.877, 6.989, 24.961], [6.5, 5.545, 21.244], [8.58, 9.85, 19.56], [5.064, 4.339, 20.293], [9.722, 0.536, 15.207], [6.374, 9.429, 24.908], [8.125, 1.421, 23.134], [4.625, 6.668, 23.141], [3.129, 10.443, 21.258], [9.872, 0.303, 23.434], [2.839, 5.287, 17.459], [6.374, 6.987, 24.96], [9.875, 6.989, 24.959], [4.631, 9.392, 22.948], [4.622, 4.141, 22.952], [2.874, 0.303, 23.433], [9.103, 2.83, 19.816], [8.325, 5.165, 19.018], [1.124, 1.416, 23.15], [3.527, 8.285, 21.278], [4.626, 8.137, 24.533], [9.821, 0.508, 21.342], [2.875, 9.43, 24.902], [8.125, 2.887, 24.529], [5.336, 2.279, 17.358], [3.722, 2.91, 20.489], [8.125, 4.145, 22.947], [6.379, 1.736, 24.958], [8.124, 8.138, 24.534], [9.873, 4.181, 24.904], [6.377, 0.301, 23.432], [4.106, 5.547, 18.961], [1.766, 8.236, 20.221], [10.36, 4.26, 15.416], [8.199, 4.317, 20.853], [2.878, 6.197, 21.349], [1.125, 2.889, 24.537], [4.522, 0.988, 18.672], [2.876, 5.551, 23.438], [9.87, 9.43, 24.905], [10.198, 8.2, 17.007], [8.927, 5.333, 16.449], [5.645, 6.863, 18.201], [6.774, 5.643, 15.849], [1.453, 2.183, 18.228], [9.969, 2.976, 16.99], [7.007, 9.715, 15.18], [9.894, 7.513, 19.824], [3.856, 4.741, 10.822], [3.123, 3.168, 14.457], [4.475, 8.917, 15.377], [6.633, 2.843, 20.877], [8.458, 10.05, 17.137], [7.277, 8.131, 20.715], [5.24, 10.461, 13.33], [7.844, 1.968, 14.761], [8.982, 9.321, 13.708], [9.958, 4.687, 13.485], [9.146, 2.301, 11.905], [1.005, 0.283, 13.324], [5.09, 6.242, 12.885], [1.876, 9.204, 17.078], [0.11, 7.709, 13.579]]}, "structure_after_r2SCAN": {"cell_angstrom": [10.5, 10.5, 30.0], "elements": "O O O O O O O O O O Si O O Si O Si O Si Si Si O O Si O Si Si O O O O O O O O O Si Si Si Si O O O O Si Si Si Si O O O O O O Si O Si Si Si O Si Si O O O Si O O O O O O O O O Hf O O Hf O O O O Hf Hf O Hf Hf O O O O O O O Hf Hf Hf O O O Hf O O O O Hf O O O O O Hf Hf O O O O Hf O O O Hf Hf O O Hf Hf O O O Hf O Hf O O Hf Hf O Hf O Hf O O O Ag Ag Sr O O O Ag Sr O O Sr Sr O Ag Sr O Ag O Ag Sr O", "tags": "111111010110011001101100110001111110100000001100101011010100010101000000212212122222111121121111122112211112221212222211212122112222211111212211111111111111111111111", "positions_angstrom": [[1.584, 6.116, 11.934], [2.043, 8.755, 11.622], [8.258, 9.556, 9.699], [10.264, 10.095, 11.046], [9.808, 5.052, 11.005], [3.303, 6.828, 16.213], [4.453, 9.65, 6.801], [1.818, 0.849, 10.533], [8.537, 1.467, 6.352], [8.308, 7.115, 10.671], [1.912, 7.531, 12.76], [7.376, 3.233, 5.039], [0.946, 4.693, 7.041], [0.651, 0.743, 14.533], [5.804, 0.307, 10.719], [6.876, 3.673, 8.963], [5.668, 2.308, 6.564], [5.523, 10.104, 14.906], [2.017, 2.48, 10.476], [7.638, 4.477, 6.08], [7.465, 4.725, 10.024], [7.005, 2.12, 9.39], [7.037, 1.801, 5.824], [3.736, 7.984, 8.86], [0.527, 4.865, 12.059], [9.76, 10.043, 9.5], [4.227, 7.091, 6.453], [0.634, 2.072, 6.632], [2.06, 8.692, 6.934], [7.572, 1.272, 12.473], [3.376, 7.273, 13.504], [4.569, 6.484, 10.883], [3.943, 3.265, 16.927], [1.922, 0.666, 15.522], [5.549, 6.57, 14.761], [10.15, 5.696, 7.065], [7.497, 8.511, 10.622], [1.544, 3.213, 7.37], [5.978, 0.838, 9.211], [6.539, 0.26, 5.447], [0.088, 8.867, 8.767], [5.784, 6.479, 8.43], [7.687, 3.846, 7.578], [4.573, 2.698, 7.69], [6.513, 0.129, 12.168], [4.984, 7.276, 9.592], [0.469, 8.68, 7.185], [9.09, 5.178, 5.94], [6.041, 8.387, 10.023], [5.279, 3.87, 8.605], [5.146, 1.012, 15.648], [10.352, 9.984, 6.409], [3.476, 2.653, 11.048], [1.318, 10.212, 11.582], [9.738, 0.863, 8.539], [4.178, 7.393, 14.933], [5.798, 6.813, 6.822], [8.772, 5.705, 9.984], [4.536, 1.378, 8.646], [9.944, 0.983, 6.939], [3.575, 8.362, 7.271], [7.324, 9.142, 12.117], [6.461, 5.6, 5.993], [1.045, 3.349, 11.557], [6.073, 9.755, 6.664], [0.386, 2.332, 14.257], [9.519, 5.755, 8.558], [6.605, 8.215, 6.512], [3.15, 3.108, 7.029], [6.627, 10.364, 8.08], [1.504, 2.949, 8.958], [10.481, 7.232, 6.668], [4.942, 1.315, 22.982], [1.899, 4.387, 15.679], [1.44, 8.036, 24.372], [1.438, 9.29, 22.788], [7.725, 1.439, 18.283], [6.689, 5.451, 23.271], [6.248, 3.709, 18.518], [1.442, 6.564, 22.984], [6.688, 4.077, 24.741], [8.436, 9.292, 22.789], [10.19, 5.453, 23.271], [4.942, 2.784, 24.373], [7.647, 7.724, 18.01], [1.326, 6.15, 20.293], [4.942, 1.123, 20.543], [10.178, 5.311, 21.166], [8.439, 6.567, 22.981], [7.203, 3.018, 16.2], [5.173, 8.125, 19.961], [1.443, 4.039, 22.792], [1.59, 5.089, 18.627], [6.688, 0.095, 21.12], [9.237, 6.705, 17.76], [0.344, 9.394, 19.924], [8.325, 1.003, 20.239], [3.192, 1.637, 24.799], [3.189, 4.078, 24.75], [1.001, -0.184, 18.433], [8.49, 3.317, 17.757], [10.185, 1.638, 24.799], [3.192, 6.888, 24.799], [6.766, 5.452, 21.095], [8.861, 9.718, 19.439], [5.244, 4.308, 20.171], [9.876, -0.092, 14.958], [6.689, 9.328, 24.747], [8.44, 1.32, 22.973], [4.94, 6.567, 22.98], [3.46, 10.372, 21.114], [10.187, 0.202, 23.272], [3.08, 5.075, 17.248], [6.688, 6.886, 24.798], [10.19, 6.888, 24.797], [4.946, 9.291, 22.786], [4.937, 4.039, 22.79], [3.189, 0.202, 23.271], [9.422, 2.716, 19.782], [8.595, 5.032, 18.9], [1.439, 1.315, 22.988], [3.812, 8.201, 21.159], [4.941, 8.036, 24.371], [10.219, 0.412, 21.128], [3.19, 9.329, 24.74], [8.44, 2.786, 24.368], [5.607, 2.173, 17.338], [3.926, 2.835, 20.317], [8.44, 4.044, 22.786], [6.694, 1.635, 24.796], [8.439, 8.036, 24.372], [10.188, 4.08, 24.743], [6.692, 0.199, 23.271], [4.328, 5.435, 18.749], [2.023, 8.091, 20.177], [10.562, 3.972, 15.347], [8.438, 4.223, 20.727], [3.206, 6.002, 21.165], [1.44, 2.788, 24.376], [5.006, 0.834, 18.642], [3.191, 5.45, 23.276], [10.185, 9.329, 24.744], [9.968, 7.952, 16.475], [9.132, 5.081, 16.362], [5.806, 6.747, 17.982], [7.099, 5.507, 15.674], [1.341, 2.206, 18.849], [10.245, 2.769, 17.029], [6.972, 9.523, 15.194], [10.275, 7.372, 19.42], [4.063, 4.541, 11.021], [3.252, 2.336, 14.635], [4.32, 9.011, 15.271], [6.826, 2.707, 20.781], [8.488, 9.976, 17.019], [7.492, 8.037, 20.569], [5.349, 10.488, 13.292], [7.515, 2.182, 14.356], [8.986, 8.34, 14.128], [10.36, 4.842, 13.511], [9.51, 2.15, 12.097], [1.286, 0.337, 13.052], [5.712, 6.189, 12.661], [1.666, 8.943, 16.336], [0.843, 7.955, 13.879]]}, "run_times": ["melt and quench of 2 cells with the learned potential PET-MAD, 64 runs (165 atoms): 2,866 to 7,043 s each on 4 vCPUs (AMD EPYC, Intel Xeon).", "r²SCAN relaxation, 124 runs (165 atoms): 115 to 1,288 s each on 16 vCPUs (AMD EPYC, Intel Xeon).", "HSE06 single point, 4 runs (165 atoms): 513 to 999 s each on 16 vCPUs (AMD EPYC, Intel Xeon)."]}